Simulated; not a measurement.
{"formula": "YMn2Al5", "space_group": "I4/mmm", "property": "relaxed structure and formation energy", "method": {"name": "r²SCAN", "program": "dft", "known_error": "On magnetic metals in our tests, it missed measured formation enthalpies by 0.08 eV per atom and volumes by 2% on average. Its competing phases and elements may have used any of our builds. Put on one zero, their energies agreed within 0.13 meV per atom in nine of ten, but about one magnetic run in fifty ended in another state."}, "notes": ["A learned potential took the relaxation's first steps, and DFT finished it. No distortion of lower symmetry was looked for, except any that an order of spins or orbitals brings, so the crystal may be unstable against one.", "The hull is built from a list of measured and predicted phases of these elements, in the same method. Most of those were relaxed by a learned potential and then loosely by DFT, which in a few left the potential's cell as it was.", "In our tests the cohesive energies of 22 transition metals missed by 0.4 eV per atom on average, and a compound carries its elements' errors in proportion.", "The states at the Fermi level are averaged over about 0.1 eV.", "A label such as Al1 counts that element's sites, in the structure's order.", "The formation energy is relative to hcp Y (ferromagnetic in r²SCAN, unlike the real metal; the moments lower that metal by about 40 meV per Y atom), antiferromagnetic δ-Mn (lower in r²SCAN than its usual form) and fcc Al.", "Our list of phases has no other structure of this formula, so none was compared.", "r²SCAN can give a metal moments that are too large, or that the real one lacks, and can choose the wrong order."], "structure": {"cell": {"a": 4.086, "c": 15.908}, "sites": [["Y", "2a", 0, 0, 0], ["Mn", "4e", 0, 0, 0.242], ["Al", "2b", 0, 0, 0.5], ["Al", "8g", 0, 0.5, 0.1417]], "relaxed_in": "r²SCAN", "before_relaxation": {"source": "a calculated one from the Alexandria database", "space_group": "I4/mmm", "cell": {"a": 4.052, "c": 15.854}, "sites": [["Y", "2a", 0, 0, 0], ["Mn", "4e", 0, 0, 0.243], ["Al", "2b", 0, 0, 0.5], ["Al", "8g", 0, 0.5, 0.1452]]}}, "values": {"formation_energy_eV_per_atom": -0.348, "energy_above_hull_meV_per_atom": 59, "cohesive_energy_eV_per_atom": 3.92, "band_gap_eV": 0.0, "states_at_fermi_level_per_eV_per_atom": 0.31, "unenhanced_sommerfeld_coefficient_mJ_per_K2_per_mol_of_atoms": 0.74, "density_g_per_cm3": 4.17, "volume_Å3_per_atom": 16.6, "magnetic_order": "antiferromagnetic", "kind_of_order_is_decided_in_this_method": true, "net_moment_μB_per_formula_unit": 0.0, "dimensions_of_bonding": 3, "is_polar": false, "nearest_neighbours_Å": {"Mn–Al": 2.59, "Y–Al": 2.89}, "neighbours": {"Y": "12 Al (4 at 2.89 and 8 at 3.04 Å) [cuboctahedron]", "Mn": "8 Al (4 at 2.59 and 4 at 2.76 Å) and 4 Mn at 2.90 Å [cuboctahedron]", "Al1": "4 Y at 2.89 Å and 8 Al at 3.04 Å [cuboctahedron]", "Al2": "4 Mn (2 at 2.59 and 2 at 2.76 Å), 6 Al (4 at 2.89 and 2 at 3.04 Å) and 2 Y at 3.04 Å"}, "shortest_distances_of_other_pairs_Å": {"Y–Mn": 3.85}, "lowest_mixture_of_other_formulas": [{"formula": "YMn4Al8", "space_group": "I4/mmm", "share_of_atoms": 0.812, "formation_energy_eV_per_atom": -0.368, "structure_is_from": "the Materials Project"}, {"formula": "YAl2", "space_group": "Fd-3m", "share_of_atoms": 0.188, "formation_energy_eV_per_atom": -0.581, "structure_is_from": "the Materials Project"}], "energy_above_that_mixture_meV_per_atom": 59}, "run_times": {"relaxation_and_ground_state": ["The learned potential PET-OMat, first guess at the structure, which DFT may not use (8 atoms): 13 s on 4 vCPUs (AMD EPYC).", "r²SCAN single point, 8 runs (8 atoms, spin-polarised): from 7 s (64 k-points) to 22 s (800 k-points) on 4 vCPUs (AMD EPYC), summing to 1.8 min.", "r²SCAN single point, 8 runs (spin-polarised): from 8 s (16 atoms, 196 k-points, light settings) to 21 s (32 atoms, 128 k-points, light settings) on 16 vCPUs (AMD EPYC), summing to 1.7 min.", "r²SCAN relaxation, 3 runs (spin-polarised): from 12 s (8 atoms, 400 k-points, 6 steps) to 16 s (16 atoms, 243 k-points, 5 steps) on 16 vCPUs (AMD EPYC), summing to 42 s.", "r²SCAN single point with band energies (16 atoms, 392 k-points, bands at 103 k-points, spin-polarised): 25 s on 16 vCPUs (AMD EPYC).", "Together these used 54 vCPU-minutes."]}}